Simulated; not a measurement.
{"formula": "Cu2MgSnS4", "space_group": "I-42m", "property": "point defect", "of": {"defect": "V on Sn's site"}, "method": {"name": "HSE06 supercell at one k-point, with the atoms held where r²SCAN left them after a search in PBEsol, and corrected for its size", "program": "VASP 6.6.1, with our DFT code for the band gap and the permittivities, and pydefect 0.10.1 for the correction", "known_error": "Twelve levels of V to Ni in five semiconductors, none an oxide or halide, lay 0.2 eV too near the valence band on average and up to 0.75."}, "notes": ["Charges from +1 to −1 were calculated, in a supercell of 48 atoms whose images lie 10.3 Å apart. There, at one mean-value k-point, away from Γ, VASP relaxed 14 defect structures with PBEsol, and then, with r²SCAN, the best at each charge that the defect held. A relaxation stops, often at its first step in the second functional, once it is predicted to gain under 4 meV more in the first or 8 meV in the second, and that gain is counted. One that runs out of steps may have up to 50 meV left. The size correction (after Kumagai and Oba) uses a static permittivity of 9.9 to 10.2 by axis.", "Where V has a partly filled d or f shell, its levels are less sure, since its structures and spins come from semilocal functionals, and a hybrid too can misplace such a shell.", "Only the nearest neighbours are listed, so longer bonds may be left out.", "The remaining notes are on the crystal's structure and ground state.", "r²SCAN puts Cu's and Ag's filled d levels too high, so such a compound's gap is typically 0.6 to 1.1 eV too narrow, and can close."], "structure": {"cell": {"a": 5.523, "c": 10.813}, "sites": [["Cu", "4d", 0, 0.5, 0.25], ["Mg", "2a", 0, 0, 0], ["Sn", "2b", 0, 0, 0.5], ["S", "8i", 0.2484, 0.2484, 0.3641]], "relaxed_in": "r²SCAN", "starting_structure": "a calculated one, made by putting other elements into a structure from the Materials Project or the Crystallography Open Database and relaxing it with the learned potential PET-OMat"}, "values": {"host_band_gap_eV": 1.48, "stable_charges": [0, -1], "transition_levels": [{"charges": "0/-1", "above_valence_band_eV": 0.57, "below_conduction_band_eV": 0.91}]}, "ground_state": {"method": "r²SCAN", "program": "our DFT code", "energy_above_hull_meV_per_atom": 19, "magnetic_order": "none"}, "notes_on_the_results": {"notes": ["VASP then ran HSE06 on three of the defect's structures and on the perfect cell, with the atoms held. Those are the states that were stable in r²SCAN or might become so, with any other spin that lay lowest in PBEsol but that neither of the two could hold, and the hybrid hasn't tested any other charge. The valence-band top is the perfect cell's highest level, moved by r²SCAN's step from its k-point to the true top, and the gap of 1.5 eV is HSE06's by our DFT code. These values leave out spin–orbit coupling, which narrows the ground state's gap by 0.03 eV.", "As the Fermi level rises through the gap, the defect's charge goes from 0 to −1. (0/−1) lies 0.57 eV above the valence-band top and 0.91 eV below the conduction-band bottom. No positive state was found to be stable in the gap (though the crossing (+1/0) lies only 0.15 eV inside the valence band).", "Counting from the valence-band top, the study from r²SCAN's energies, in the same gap, has (+1/0) at 0.50 eV; (0/−1) at 1.14 eV.", "At a charge of 0, with one unpaired electron and 75% of the atoms' spin on one V, it has 4 S at 2.28 Å, where Sn had 4 S at 2.43 Å. At a charge of −1, with two unpaired electrons and 94% of the atoms' spin on one V, it has 4 S at 2.34 Å, where Sn had 4 S at 2.43 Å."]}, "run_times": {"this_property": ["Our DFT code, HSE06 single point with band energies (8 atoms, 5×5×5 k-mesh, bands at 1 k-point): 47 s on 16 vCPUs (AMD EPYC).", "Our DFT code, r²SCAN single point with band energies (8 atoms, 147 k-points, bands at 4 k-points): 9 s on 4 vCPUs (AMD EPYC).", "Our DFT code, r²SCAN DFPT Γ-point phonons, permittivity and Born charges with their ground state (8 atoms, 245 k-points, 980-point k-mesh for the density and further k-points of its own for the field's response): 80 s on 16 vCPUs (AMD EPYC).", "pydefect, finite-size charge corrections, 15 runs: 1 to 3 s each on 4 vCPUs (Intel Xeon), summing to 29 s.", "Its runs, timed or not, include those on the perfect crystal, and the semilocal search for the defect's structures."]}}